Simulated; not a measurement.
{"formula": "NaBa2Cu3O6", "space_group": "Fmmm", "property": "Bader charges", "method": {"name": "r²SCAN, with Bader's analysis of the density", "program": "our DFT code", "known_error": "In our tests on over 100 crystals, our DFT code's and VASP's mean charges of an element differed by 0.01 e in the median, and by about 0.3 e at most, in perchlorates, where our DFT code's match a calculation with all the electrons."}, "notes": ["Sites are numbered by element in the order of the structure's list, and are given only where an element's atoms differ by 0.05 e or more.", "A Bader charge is not an oxidation state: in a salt it's usually smaller, and in an alloy it also counts how the atoms share the space.", "Our own script averages the atoms' charges, and gives any maximum of the density on a bond between two like atoms of a non-metal or metalloid to those atoms.", "The remaining notes are on the crystal's structure and ground state.", "r²SCAN can choose the wrong magnetic order, or give one to a crystal that really has none."], "caution": "The crystal's structure or ground state is in some doubt; see the notes after the results.", "values": {"mean_charges_e": {"Na": 0.86, "Ba": 1.6, "Cu": 1.01, "O": -1.18}, "charges_of_unlike_sites_e": {"Cu1": 1.12, "Cu2": 0.96, "O1": -1.24, "O2": -1.15}, "mean_basin_volumes_Å3": {"Na": 7.6, "Ba": 23.7, "Cu": 11.4, "O": 13.9}}, "structure": {"cell": {"a": 8.404, "b": 11.4, "c": 14.388}, "sites": [["Na", "8i", 0, 0, 0.1696], ["Ba", "8f", 0.25, 0.25, 0.25], ["Ba", "8h", 0, 0.2684, 0], ["Cu", "8g", 0.1906, 0, 0], ["Cu", "16n", 0.1514, 0, 0.3513], ["O", "16m", 0, 0.1166, 0.311], ["O", "32p", 0.2016, 0.1111, 0.0921]], "relaxed_in": "r²SCAN", "starting_structure": "a measured one from the Crystallography Open Database"}, "ground_state": {"method": "r²SCAN", "program": "our DFT code", "energy_above_hull_meV_per_atom": 0, "magnetic_order": "antiferromagnetic"}, "notes_on_the_results": {"notes": ["The remaining notes are on the crystal's structure and ground state.", "Without a U, the gap in r²SCAN of a compound with moments on an open d shell can be several times too narrow."]}, "run_times": {"this_property": ["Our DFT code, r²SCAN single point with Bader charges (48 atoms, 64 k-points, spin-polarised): 78 s on 16 vCPUs (AMD EPYC)."]}}